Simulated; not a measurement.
{"formula": "Cu2ZnSnSe2S2", "space_group": "Fmm2", "property": "Seebeck coefficient against doping and temperature", "of": {"carriers": "holes"}, "method": {"name": "Boltzmann equation at a constant relaxation time, on r²SCAN's bands with spin–orbit coupling", "program": "The DFT code and BoltzTraP2 26.3.1", "known_error": "In our tests on six undoped semimetals at 300 K, it had the wrong sign in four, and missed the measured coefficients by 9 to 177 μV/K. In later tests with the DFT code on ScAs and WSi₂, whose bands overlap by over 1 eV, it had the right signs, and missed their small coefficients by up to 7 μV/K. In our tests on 18 doped crystals with gaps under 1 eV in r²SCAN, it missed 76 measured coefficients by 24 μV/K in the median, and nine in ten by under 100."}, "notes": ["BoltzTraP2 interpolated the bands from 350 k-points that symmetry leaves distinct, and misses further points near the edges by about 1 meV.", "The undoped values hang on the gap, and the coefficient above all on the assumption that electrons and holes have the same relaxation time.", "Each mass is that of one parabolic band with as many holes and the same conductivity or Seebeck coefficient. Those are of the holes alone, and count the undoped crystal's own among them.", "The values without an axis are for grains of all orientations side by side.", "While one sign of carrier conducts, the coefficient depends on how the relaxation time changes with energy, and not on its length. The second set of values has scattering in proportion to the density of states, which in doped crystals missed measurements by more, nearly always falling short, and sometimes had the wrong sign.", "Doping only moves the Fermi level in the static crystal's bands, which is crude at 10²¹ per cm³. Phonon drag and polarons are left out, and whether the crystal can be so doped or so heated isn't calculated.", "The remaining notes are on the crystal's structure and ground state.", "r²SCAN puts Cu's and Ag's filled d levels too high, so such a compound's gap is typically 0.6 to 1.1 eV too narrow, and can close."], "caution": "Some of these results are doubtful; see the notes after them.", "structure": {"cell": {"a": 7.794, "b": 7.877, "c": 11.151}, "sites": [["Cu", "8b", 0.25, 0.25, 0], ["Zn", "4a", 0, 0, 0.2283], ["Sn", "4a", 0, 0, 0.7349], ["Se", "8c", 0, 0.2388, 0.3705], ["S", "8d", 0.2447, 0, 0.1036]], "relaxed_in": "r²SCAN", "starting_structure": "a calculated one from the Materials Project"}, "values": {"net_doping_per_cm3": [1e+18, 1e+19, 1e+20, 1e+21], "seebeck_coefficient_microvolt_per_K": {"300 K": [278, 293, 150, 66], "600 K": [-68, 175, 257, 124], "900 K": [-68, -6, 271, 166]}, "seebeck_coefficient_with_scattering_by_density_of_states_microvolt_per_K": {"300 K": [-285, 110, 55, 26], "600 K": [-120, -174, -24, 46], "900 K": [-78, -94, -145, 36]}, "seebeck_coefficient_by_axis_microvolt_per_K": {"a": {"300 K": [346, 272, 124, 60], "600 K": [-3, 228, 231, 119], "900 K": [-22, 49, 270, 160]}, "b": {"300 K": [33, 393, 230, 77], "600 K": [-133, 86, 309, 140], "900 K": [-124, -72, 276, 188]}, "c": {"300 K": [228, 325, 176, 66], "600 K": [-86, 157, 272, 118], "900 K": [-66, -10, 268, 156]}}, "conductivity_over_relaxation_time_1e18_per_ohm_m_s": {"300 K": [0.067, 0.47, 3.8, 30], "600 K": [0.66, 0.62, 3.4, 29], "900 K": [2.0, 1.8, 3.3, 26]}, "conductivity_over_relaxation_time_by_axis_1e18_per_ohm_m_s": {"a": {"300 K": [0.13, 1.0, 7.2, 39], "600 K": [0.79, 0.91, 5.5, 38], "900 K": [2.3, 2.2, 4.8, 35]}, "b": {"300 K": [0.027, 0.12, 1.6, 24], "600 K": [0.61, 0.43, 2.0, 23], "900 K": [2.0, 1.7, 2.4, 22]}, "c": {"300 K": [0.044, 0.29, 2.8, 27], "600 K": [0.59, 0.51, 2.7, 25], "900 K": [1.8, 1.6, 2.8, 22]}}, "undoped_seebeck_coefficient_microvolt_per_K": {"300 K": -161, "600 K": -91, "900 K": -75}, "undoped_seebeck_coefficient_with_scattering_by_density_of_states_microvolt_per_K": {"300 K": -227, "600 K": -112, "900 K": -76}, "undoped_seebeck_coefficient_by_axis_microvolt_per_K": {"a": {"300 K": -67, "600 K": -34, "900 K": -29}, "b": {"300 K": -260, "600 K": -145, "900 K": -128}, "c": {"300 K": -201, "600 K": -106, "900 K": -72}}, "undoped_conductivity_over_relaxation_time_1e18_per_ohm_m_s": {"300 K": 0.075, "600 K": 0.71, "900 K": 2.0}, "undoped_conductivity_over_relaxation_time_by_axis_1e18_per_ohm_m_s": {"a": {"300 K": 0.095, "600 K": 0.82, "900 K": 2.3}, "b": {"300 K": 0.065, "600 K": 0.67, "900 K": 2.0}, "c": {"300 K": 0.064, "600 K": 0.64, "900 K": 1.8}}, "undoped_carriers_of_each_sign_per_cm3": {"300 K": 2.2e+17, "600 K": 3.2e+18, "900 K": 1.4e+19}, "fermi_level_below_the_valence_band_top_eV": {"300 K": [-0.08, -0.01, 0.07, 0.22], "600 K": [-0.17, -0.11, 0.01, 0.2], "900 K": [-0.22, -0.19, -0.06, 0.16]}, "conductivity_mass_in_electron_masses": {"300 K": [0.58, 0.6, 0.73, 0.94], "600 K": [0.79, 0.79, 0.83, 0.99], "900 K": [0.93, 0.93, 0.95, 1.1]}, "seebeck_mass_in_electron_masses": {"300 K": [0.95, 0.98, 1.3, 2.3], "600 K": [1.6, 1.6, 1.7, 2.4], "900 K": [2.0, 2.0, 2.1, 2.4]}, "highest_power_factor_over_relaxation_time_1e10_W_per_m_K2_s": {"300 K": 13, "600 K": 44, "900 K": 73}, "doping_at_that_power_factor_per_cm3": {"300 K": 1e+21, "600 K": 1e+21, "900 K": 1e+21}, "seebeck_coefficient_at_that_power_factor_microvolt_per_K": {"300 K": 66, "600 K": 124, "900 K": 166}, "with_a_coefficient_of_at_least_100_microvolt_per_K": {"highest_power_factor_over_relaxation_time_1e10_W_per_m_K2_s": {"300 K": 12}, "doping_at_that_power_factor_per_cm3": {"300 K": 4e+20}, "seebeck_coefficient_at_that_power_factor_microvolt_per_K": {"300 K": 101}}, "gap_of_these_bands_eV": 0.14}, "ground_state": {"method": "r²SCAN", "program": "dft", "energy_above_hull_meV_per_atom": 21, "magnetic_order": "none"}, "notes_on_the_results": {"notes": ["The undoped crystal's own electrons and holes change the coefficient by 10 μV/K or more up to 10¹⁸ per cm³ at 300 K, up to 10¹⁹ at 600 K and up to 10²⁰ at 900 K, and the second set's often at heavier doping and lower temperature too. Those values, of which some even have their sign reversed, hang on the gap, and on giving electrons and holes the same relaxation time. r²SCAN usually makes a gap too narrow. HSE06 gives these bands a gap of 0.82 eV.", "The bands have a gap of 0.14 eV, against a gap of 0.14 eV without spin–orbit coupling. A narrow gap or an overlap can change much with the method, and these results with it.", "Within 0.3 eV of their top, the valence bands have maxima at Γ (one valley), at Γ (one valley, 0.08 eV lower) and at Γ (one valley, 0.21 eV lower).", "The highest power factor is sought among the dopings of 10¹⁷ to 10²¹ per cm³ that give the coefficient the carriers' own sign, and leave the Fermi level within 0.5 eV of the gap. At 300, 600 and 900 K it is still rising at one of those limits. At 300 K its coefficient is under 100 μV/K in size, so the carriers' own conduction of heat would leave a poor thermoelectric."]}, "run_times": {"this_property": ["r²SCAN+SOC single point with band energies, 4 runs (8 atoms, 128 k-points): from 28 s (bands at 48 k-points) to 69 s (bands at 152 k-points) on 16 vCPUs (AMD EPYC), summing to 3.2 min.", "BoltzTraP2, band interpolation and Boltzmann transport (8 atoms, 10 bands, 350 irreducible k-points): 15 s on 4 vCPUs (Intel Xeon).", "BoltzTraP2, band interpolation and search for valleys (8 atoms, 10 bands, 350 irreducible k-points): 15 s on 4 vCPUs (Intel Xeon).", "Together these used 53 vCPU-minutes."]}}